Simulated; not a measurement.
{"formula": "GeAs4Se8", "space_group": "F-43m", "property": "vacancy", "of": {"defect": "As vacancy", "charge": 0}, "method": {"name": "r²SCAN+rVV10 supercell, relaxed in a fixed cell", "program": "dft", "known_error": "In 25 pure metals the vacancy's energy was 0.3 eV from the measured one on average and up to 1.1 eV off, and five vacancies other than O's in compounds with a gap were 0.2 to 1.1 eV too low; no alloy or metallic compound was checked, and of magnetic compounds only two oxides, whose O vacancies were 0.3 and 0.9 eV too high."}, "notes": ["It is in a supercell of 65 atoms that repeats every 11.0 Å.", "In the compound the chemical potential of As is at most its element's, and wherever it is lower, the vacancy costs less by as much.", "This functional tends to spread holes that may really be localised, with a distortion and a deep level, and no starting structure was made to localise a single one.", "Only the neutral defect was calculated, though in a crystal with a gap a charged one may cost less."], "caution": "The crystal's structure or ground state is in some doubt; see the notes after the results.", "structure": {"cell": {"a": 10.975}, "sites": [["Ge", "4a", 0, 0, 0], ["As", "16e", 0.3858, 0.3858, 0.3858], ["Se", "16e", 0.1243, 0.1243, 0.1243], ["Se", "16e", 0.6191, 0.6191, 0.6191]], "relaxed_in": "r²SCAN+rVV10", "starting_structure": "a calculated one from the Open Quantum Materials Database"}, "values": {"formation_energy_with_its_atom_put_in_its_element_eV": 1.6, "the_same_with_no_atom_moved_eV": 2.71, "element_as": "grey As (space group R-3m)", "change_of_net_moment_muB": null}, "ground_state": {"method": "r²SCAN+rVV10", "program": "dft", "energy_above_hull_meV_per_atom": 47, "magnetic_order": "none"}, "notes_on_the_results": {"notes": ["Relaxing moves the nearest atoms: 6 Se by between 0.62 Å inwards and 0.27 Å outwards. The only distance that shortens by 0.4 Å or more, to under 3.6 Å, is Se–Se, from 3.88 to 2.33 Å.", "It has no moment in this cell, where both spins share an odd number of electrons equally, though a lone vacancy would have at least one unpaired. The crystal's gap in r²SCAN+rVV10 is 0.55 eV, and the vacancy leaves 1.0 holes in the valence band or near it. Electrons or holes crowd the band of so small a cell, and an estimate of that, 0.04 eV, has been taken off the energy.", "One Se lies 8.9 Å away, about as far as the supercell reaches, yet its bond to one As, which is 8.5 Å from the defect, goes from 2.56 to 2.71 Å. So the distortion may be that of the defect and its copies together, and a lone one's may differ. A learned potential (PET-OMat) gave DFT its first guess. It also pushed the atoms around this vacancy to look for other minima, and the lowest that it reached in that way led DFT to a higher form. Five further starting structures for DFT had a new bond between two of the vacancy's anions, or one anion moved into the empty site. One of the first kind gave the lowest form. Also relaxed: the same site from a pushed guess, 0.03 eV higher (its largest move is Se's 0.78 Å and its shortest new contact is Se–Se at 2.36 Å); the same site from a starting structure with an anion in the empty site, 0.17 eV higher (its largest move is Se's 2.20 Å, its shortest new contact is As–Se at 2.45 Å and its highest filled level lies about 0.8 eV above the valence band); the same site from a starting structure with an anion in the empty site, 0.18 eV higher (its largest move is Se's 2.56 Å and its shortest new contact is Se–Se at 2.37 Å); the same site from its first guess, 0.36 eV higher.", "The remaining notes are on the crystal's structure and ground state.", "At its size, the gap in r²SCAN+rVV10 is typically 20 to 40% too narrow, by our tests, and can be under half the real one."]}, "run_times": {"this_property": ["The learned potential PET-OMat, relaxations of a supercell with a vacancy (64 atoms, 1 defect position): 58 s on 16 vCPUs (AMD EPYC).", "r²SCAN+rVV10 relaxation in a fixed cell, 10 runs (3×3×3 k-mesh): from 3.5 min (64 atoms, 5 steps) to 7.5 min (64 atoms, spin-polarised, 8 steps) on 16 vCPUs (AMD EPYC), summing to 55 min.", "r²SCAN+rVV10 single point, 19 runs (64 atoms): from 92 s (45 k-points) to 4.0 min (3×3×3 k-mesh, spin-polarised) on 16 vCPUs (AMD EPYC), summing to 61 min.", "r²SCAN+rVV10 single point, 2 runs (13 atoms): 22 s (135 k-points) and 34 s (225 k-points) on 4 vCPUs (AMD EPYC).", "Together these used 31 vCPU-hours.", "Its runs, timed or not, include those on the perfect crystal, but not any shared ones behind its element's energy."]}}